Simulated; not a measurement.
{"film": "amorphous SrTiO₃", "guest": "Ir", "method": "Plane-wave PAW DFT in our DFT code, at Γ, in fixed periodic cells with one added atom of the guest. Many starts were proposed by a learned potential, and r²SCAN found every structure here, with a cutoff of 330 eV, coarse grids and a held total spin. Energies are single points at those structures, with a free spin and the program's search for lower electronic states, in r²SCAN, r²SCAN+rVV10 and PBEsol at 570 eV, and in HSE06 and DD-PBE0 at 510 eV. (The cutoffs are smooth, and the program's warnings quote their upper ends, 10% higher.) Another method may prefer another site, spin or path than r²SCAN's. DD-PBE0 is PBE0 with 1/ε∞ of exact exchange, here 0.26. A full shell with a wide gap was tested for a magnetic state only in r²SCAN. There is no spin–orbit coupling, and no thermal or zero-point term. A cell's highest filled and lowest empty Kohn–Sham levels are given where they lie at the guest, shifted for its images, which can put them outside the gap.", "cells": "The film is modelled by 6 periodic cells, with no surface, which were chosen from 8 for a low energy and a wide gap. First the learned potential PET-MAD-S 1.6 quenched them from the melt at a median rate of about 60 K/ps, with springs to keep hot anions from pairing. r²SCAN, in an earlier build of our DFT code, then aged each by keeping whichever of over 100 local disturbances lowered it, and r²SCAN+rVV10 relaxed it to zero stress. This record uses 2 of them.", "check_against_measurements": "We found no measured energy of solution or charge level to check these against. Ten ions' bonds in silica, two silicate glasses and As₂Se₃ were a mean of 3.7% from those in X-ray absorption, and mostly too long, which missed our mark of 3%. The measured ions have compensating charges nearby, which these lack, and six are in a glass of another composition.", "known_errors": "Cells scatter by a median 0.14 eV, and in 10 trials another seed's first search moved the stablest energy by a mean of 0.15 eV (each about 6% of a typical one), and at worst by 0.65 eV. In cells four times as large, 9 energies at charge +1 moved by a mean of 0.02 eV (about 1%), 16 at +2 by 0.10 eV (2%), and 10 at higher charges by 0.25 eV (5%), and at worst by 0.53 eV. About a tenth of charged sites have a potential that is centred away from the guest, and can be further off. VASP's r²SCAN, at the same structures, differed from 21 energies of solution by a mean of 0.04 eV (1.5%). A search twice as hard found a site over 0.1 eV lower for 16 of 81 charges, and ended that much higher for 3. Real films have rarer and deeper sites, and other defects, than a few small cells do, and their density may differ.", "film_alone": {"atoms_in_a_cell": {"O": 63, "Sr": 21, "Ti": 21}, "density_g_per_cm3": 4.22, "r²SCAN_permittivity_at_Γ_as_a_median_of_three_cells": {"static": 15.32, "optical": 3.8}, "gap_at_Γ_eV": {"r²SCAN": 3.57, "r²SCAN+rVV10": 3.56, "PBEsol": 3.17, "HSE06": 4.8, "DD-PBE0": 5.67}}, "definitions": "An energy of solution is that of moving one atom from its own crystal (fcc Ir, relaxed in each semilocal method on a dense mesh), or from the vacuum, to the lowest site found in a cell. Any electrons go to or from the middle of that method's gap. A real contact sets another Fermi level, and each eV higher adds the charge × 1 eV, so a negative energy needn't mean that the metal dissolves. A charge is the whole cell's, and needn't be the guest's oxidation state. Its images are corrected by Kumagai and Oba's scheme. Charges from −1 to +3 were tried. A learned potential relaxed over 100 starts in a cell, in its voids and its bonds, and at each charge r²SCAN relaxed the lowest few and some others. In cell 1 r²SCAN also started from low sites found there for Ru, W and Mo. In cell 2 r²SCAN also started from low sites found there for Ni, Co and Mo. The guest replaces no atom, so a slow reaction with the film could end lower. A charge has values only if r²SCAN leaves no loose electron, hole or spin in the film in at least half of the cells, though the film's own bonds may take up or give a pair of electrons. A level under 0 or over the gap lies in a band. Two of the film's atoms count as bonded up to 0.33 Å over their covalent radii's sum, unless both are Si, Ge, B or P and they share two or more N, O or C neighbours. A bond is listed as broken or made only if their distance also changes by over 0.5 Å, and a metal's contacts with metals, Si or Ge aren't listed.", "stablest_charge_at_mid-gap": {"r²SCAN": "+3", "r²SCAN+rVV10": "+3", "PBEsol": "+1", "HSE06": "+3", "DD-PBE0": "+3"}, "its_mean_energy_of_solution_eV": {"from_its_crystal": {"r²SCAN": 2.13, "r²SCAN+rVV10": 2.09, "PBEsol": 2.18}, "from_the_free_atom": {"r²SCAN": -4.97, "r²SCAN+rVV10": -5.49, "PBEsol": -6.19, "HSE06": -4.71, "DD-PBE0": -4.73}}, "references'_moments_μB": {"the_free_atom": 3.0}, "mean_charge_levels_over_the_valence_edge_eV": {"r²SCAN": {"+3/+1": 1.81, "+1/−1": 2.54}, "r²SCAN+rVV10": {"+3/+1": 1.82, "+1/−1": 2.53}, "PBEsol": {"+3/+1": 1.5, "+1/−1": 2.31}, "HSE06": {"+3/+1": 2.47, "+1/−1": 3.42}, "DD-PBE0": {"+3/+1": 2.92, "+1/−1": 3.88}}, "methods_agree_on": {"the_stablest_charge": false, "the_sign_from_its_crystal": true, "the_sign_from_the_free_atom": true}, "by_charge": {"−1": {"mean_from_its_crystal_eV": {"r²SCAN": 3.69, "r²SCAN+rVV10": 3.66, "PBEsol": 3.64}, "mean_from_the_free_atom_eV": {"r²SCAN": -3.41, "r²SCAN+rVV10": -3.91, "PBEsol": -4.74, "HSE06": -2.54, "DD-PBE0": -2.46}, "r²SCAN_lowest_sites": {"cell 1": {"from_its_crystal_eV": 3.64, "charge_correction_in_that_eV": 0.07, "film's_bonds_changed": {"broken": {"Sr–O": 4, "Ti–O": 1}, "made": {"Sr–O": 4, "Ti–O": 1}}, "neighbours_Å": "O 1.95, O 2.09, Ti 2.45, Ti 2.50, Sr 3.15", "guest's_Bader_charge_e": -0.42, "cell's_moment_μB": 0, "highest_filled_level": {"over_the_film's_valence_edge_eV": 1.75, "share_on_the_guest": 0.57}}, "cell 2": {"charge_correction_in_that_eV": 0.17, "film's_bonds_changed": {"broken": {"Sr–O": 3}, "made": {"Sr–O": 2}}, "neighbours_Å": "O 1.96, O 2.07, Ti 2.45, Sr 3.08, Sr 3.37", "guest's_Bader_charge_e": -0.51, "cell's_moment_μB": 0, "highest_filled_level": {"over_the_film's_valence_edge_eV": 2.13, "share_on_the_guest": 0.67}}}}, "+1": {"mean_from_its_crystal_eV": {"r²SCAN": 2.19, "r²SCAN+rVV10": 2.17, "PBEsol": 2.18}, "mean_from_the_free_atom_eV": {"r²SCAN": -4.92, "r²SCAN+rVV10": -5.41, "PBEsol": -6.19, "HSE06": -4.57, "DD-PBE0": -4.56}, "r²SCAN_lowest_sites": {"cell 1": {"from_its_crystal_eV": 2.23, "charge_correction_in_that_eV": 0.07, "film's_bonds_changed": {"broken": {"Sr–O": 2}}, "neighbours_Å": "O 2.06, O 2.08, O 2.08, O 2.13, Ti 2.53, Sr 2.85, Sr 3.18", "guest's_Bader_charge_e": 0.42, "cell's_moment_μB": 0, "highest_filled_level": {"over_the_film's_valence_edge_eV": 1.51, "share_on_the_guest": 0.67}}, "cell 2": {"charge_correction_in_that_eV": 0.07, "film's_bonds_changed": {"broken": {"Sr–O": 3, "Ti–O": 1}, "made": {"Sr–O": 2}}, "guest's_Bader_charge_e": 0.58, "cell's_moment_μB": 0, "highest_filled_level": {"over_the_film's_valence_edge_eV": 1.3, "share_on_the_guest": 0.58}, "atoms_within_3.6_Å_of_the_guest_xyz": "O 0.69 -1.21 -1.42; O -1.88 -0.60 -0.44; O -0.42 1.52 1.30; O 1.81 -0.04 1.06; Ti 0.34 -0.42 2.35; Ti -2.18 0.68 0.99; O 0.74 1.70 -2.43; Ti 1.10 -0.07 -2.88; O -1.62 -0.44 2.66; Sr -0.31 3.21 -0.47; O -2.78 1.90 -0.39; O 0.58 -2.21 2.67; Sr -1.90 -2.97 -0.60"}}}, "+2": {"mean_from_its_crystal_eV": {"r²SCAN": 2.21, "r²SCAN+rVV10": 2.19, "PBEsol": 2.51}, "mean_from_the_free_atom_eV": {"r²SCAN": -4.9, "r²SCAN+rVV10": -5.38, "PBEsol": -5.86, "HSE06": -4.61, "DD-PBE0": -4.62}, "r²SCAN_lowest_sites": {"cell 1": {"from_its_crystal_eV": 1.92, "charge_correction_in_that_eV": 0.2, "film's_bonds_changed": {"broken": {"Sr–O": 8}, "made": {"Sr–O": 7}}, "neighbours_Å": "O 2.00, O 2.01, O 2.03, O 2.04", "guest's_Bader_charge_e": 0.88, "cell's_moment_μB": 1.0, "guest's_Hirshfeld_moment_μB": 0.75, "highest_filled_level": {"over_the_film's_valence_edge_eV": 1.68, "share_on_the_guest": 0.66}, "lowest_empty_level": {"over_the_film's_valence_edge_eV": 2.48, "share_on_the_guest": 0.63}}, "cell 2": {"charge_correction_in_that_eV": 0.37, "film's_bonds_changed": {"broken": {"Sr–O": 3, "Ti–O": 1}, "made": {"Sr–O": 2}}, "guest's_Bader_charge_e": 0.91, "cell's_moment_μB": 1.0, "guest's_Hirshfeld_moment_μB": 0.67, "highest_filled_level": {"over_the_film's_valence_edge_eV": 0.44, "share_on_the_guest": 0.46}, "lowest_empty_level": {"over_the_film's_valence_edge_eV": 1.67, "share_on_the_guest": 0.57}, "atoms_within_3.6_Å_of_the_guest_xyz": "O -1.80 -0.67 -0.29; O 0.69 -1.22 -1.40; O 1.72 -0.07 1.03; O -0.43 1.51 1.33; Ti 0.32 -0.44 2.43; Ti -2.22 0.72 1.12; O 0.76 1.61 -2.29; Ti 1.14 -0.12 -2.87; O -1.60 -0.46 2.72; Sr -0.29 3.27 -0.40; O -2.79 1.82 -0.31; O 0.58 -2.22 2.73"}}}, "+3": {"mean_from_its_crystal_eV": {"r²SCAN": 2.13, "r²SCAN+rVV10": 2.09, "PBEsol": 2.36}, "mean_from_the_free_atom_eV": {"r²SCAN": -4.97, "r²SCAN+rVV10": -5.49, "PBEsol": -6.01, "HSE06": -4.71, "DD-PBE0": -4.73}, "r²SCAN_lowest_sites": {"cell 1": {"from_its_crystal_eV": 1.51, "charge_correction_in_that_eV": 0.28, "film's_bonds_changed": {"broken": {"Sr–O": 47, "Ti–O": 14}, "made": {"Sr–O": 43, "Ti–O": 16}}, "guest's_Bader_charge_e": 1.43, "cell's_moment_μB": 0, "highest_filled_level": {"over_the_film's_valence_edge_eV": 1.12, "share_on_the_guest": 0.53}}, "cell 2": {"charge_correction_in_that_eV": 0.52, "film's_bonds_changed": {"broken": {"Sr–O": 5, "Ti–O": 4}, "made": {"Sr–O": 4, "Ti–O": 2}}, "neighbours_Å": "O 1.99, O 2.04, O 2.06, O 2.10, O 2.12, O 2.12", "guest's_Bader_charge_e": 1.38, "cell's_moment_μB": 0, "highest_filled_level": {"over_the_film's_valence_edge_eV": 0.83, "share_on_the_guest": 0.55}}}}}, "doubts": ["Some of these results are doubtful; see the notes after them."], "notes_on_the_results": {"doubts": ["At charge +3, the cells' sites rank quite differently in PBEsol than in r²SCAN, so the mean there is probably too high, and its levels unsure."]}, "run_times": ["the guest's starting places, by geometry alone, 2 runs: 6 s each on 4 vCPUs (AMD EPYC).", "relaxations with a learned potential, and not DFT, 20 runs (106 atoms): 6 to 18 s each on one shared H100.", "relaxations at each charge, in r²SCAN at the searches' cutoff, in our DFT code, 2 runs (106 atoms): 238 to 252 s each on one H100.", "relaxations at each charge, in r²SCAN at the searches' cutoff, in our DFT code, 11 runs (106 atoms): 572 to 1,409 s each on 4 vCPUs (AMD EPYC, AMD EPYC 9755).", "relaxations of the film with the guest taken out, in r²SCAN at the searches' cutoff, in our DFT code, 4 runs (105 atoms): 298 to 581 s each on 4 vCPUs (AMD EPYC, AMD EPYC 9755).", "single points in r²SCAN, then r²SCAN+rVV10, then PBEsol, with the search for lower states, in our DFT code, 12 runs (105 to 106 atoms): 117 to 935 s each on 8 vCPUs (AMD EPYC, AMD EPYC 9755, Intel Xeon 6975P-C, Intel Xeon Platinum 8259CL).", "single points in HSE06, then DD-PBE0, with the search for lower states, in our DFT code, 2 runs (105 atoms): 17 to 21 s each on one H200.", "single points in r²SCAN, with the search for lower states, in our DFT code, 2 runs (105 atoms): 108 to 379 s each on 8 vCPUs (AMD EPYC 9755).", "single points in HSE06, then DD-PBE0, with the search for lower states, in our DFT code, 10 runs (106 atoms): 36 to 54 s each on one H100.", "the free atom in r²SCAN, in our DFT code (1 atoms): 272 s on 8 vCPUs (AMD EPYC).", "the free atom in r²SCAN+rVV10, in our DFT code (1 atoms): 353 s on 8 vCPUs (AMD EPYC).", "the free atom in PBEsol, in our DFT code (1 atoms): 389 s on 8 vCPUs (AMD EPYC).", "the free atom in HSE06, in our DFT code (1 atoms): 138 s on 8 vCPUs (AMD EPYC).", "the free atom in DD-PBE0, in our DFT code (1 atoms): 60 s on 8 vCPUs (AMD EPYC).", "the guest's own crystal, relaxed in r²SCAN, in our DFT code (1 atoms): 13 s on 8 vCPUs (AMD EPYC).", "the guest's own crystal, relaxed in r²SCAN+rVV10, in our DFT code (1 atoms): 15 s on 8 vCPUs (AMD EPYC).", "the guest's own crystal, relaxed in PBEsol, in our DFT code (1 atoms): 10 s on 8 vCPUs (AMD EPYC)."]}